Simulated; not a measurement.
{"formula": "Fe2Sc2O7", "space_group": "Fd-3m", "property": "optical response and colour of a metal", "method": {"name": "r²SCAN+U (U = 2.5 eV on Fe)", "program": "dft", "known_error": "In our tests on 21 metals, its reflectance near 633 nm missed the measured one by 4 percentage points in the median, but by 19 to 28 in copper, TiN and AuAl₂, and in an earlier test by 38 in VN."}, "notes": ["The spectrum is that of independent particles, without local fields or spin–orbit coupling. The free electrons' damping isn't calculated, but taken as 0.1 eV. The transitions between bands are smeared by 0.1 eV, and their lifetimes, which would smooth peaks and dips, are left out.", "A reflectance is a flat surface's at normal incidence, and the colour is that of its mirror reflection in daylight. They and ε are means over polarisations. The film is free-standing and has that mean ε, and the sunlight is AM1.5G. The sphere is far smaller than the wavelength, and a value for a range is a mean over photon energy. The dip is the lowest clear local minimum from 390 to 750 nm, and its place is only rough.", "These are the figures of the magnetic order that is given, and can change much with that order. The plasma energy and colour can be far off if the moments are false.", "The lowest plasmon is taken as the first energy at which ε₁ rises through zero with an ε₂ under 2, or under 5 if that zero is sharp. The strongest peak of energy loss can lie far higher. Over 8 eV ε₁ often grazes zero, so the plasmon can be many eV wide, and another zero could have counted. Its energy hasn't been tested against measurement.", "The remaining notes are on the crystal's structure and ground state.", "r²SCAN+U can choose the wrong magnetic order, or give one to a crystal that really has none."], "caution": "The crystal's structure or ground state is in some doubt; see the notes after the results.", "values": {"unscreened_plasma_energy_of_free_electrons_eV": 2.3, "lowest_plasmon_eV": 10.28, "interband_onset_eV": null, "reflectance_percent": {"450 nm": 26, "550 nm": 17, "633 nm": 18, "650 nm": 18}, "permittivity_at_633_nm": {"ε1": 4.1, "ε2": 3.3}, "dip_in_reflectance": {"wavelength_nm": 740, "reflectance_percent": 14}, "interband_ε2": {"0.5 eV": 5.6, "0.75 eV": 10, "1 eV": 7.5, "1.25 eV": 8.3, "1.5 eV": 3.9, "2 eV": 3.2, "3 eV": 3.8, "5 eV": 4.1}, "colour_CIELAB": {"L*": 50, "a*": 4, "b*": -12, "C*": 12}, "sunlight_absorbed_by_an_opaque_piece_percent": 73, "daylight_through_a_10_nm_film_percent": 72, "absorption_of_a_small_sphere_in_water_um2_per_um3": {"400 to 700 nm": 11, "700 to 1350 nm": 13}, "mean_interband_ε2_from_800_to_2500_nm": 7.6}, "structure": {"origin_choice": 2, "cell": {"a": 9.692}, "sites": [["Fe", "16c", 0, 0, 0], ["Sc", "16d", 0.5, 0.5, 0.5], ["O", "8b", 0.375, 0.375, 0.375], ["O", "48f", 0.3383, 0.125, 0.125]], "relaxed_in": "r²SCAN+U (U = 2.5 eV on Fe)", "starting_structure": "a guess, made by putting other elements into another crystal's structure, and relaxing or resizing it with learned potentials"}, "ground_state": {"method": "r²SCAN+U", "program": "dft", "energy_above_hull_meV_per_atom": 96, "magnetic_order": "ferromagnetic"}, "notes_on_the_results": {"notes": ["The mean ε₁ first rises through zero at 0.62 eV, but with an ε₂ of 10 that is too damped to count as a plasmon. The lowest zero that is sharp, or has little loss, is the plasmon at 10.28 eV.", "Up to 8 eV, the mean ε₂ of the transitions between bands has local peaks of 10 at 0.8 eV, 5.4 at 2.8 eV, 6.3 at 3.4 eV and 5.2 at 6.8 eV. It is already over 1 at 0.3 eV, the lowest energy that is looked at, so no onset is given. A clear window, in which it stays under 1 just above the plasmon, is looked for only where the plasmon lies under 5 eV.", "Between 0.5 and 5 eV, a small sphere of it in water absorbs with its most prominent peak at 1.40 eV, where its cross-section for each volume is 20 μm² per μm³ and ε is 0.01 + 5.1i. By 5 eV that cross-section has risen further, to 35. The sphere's plasmon needs ε₁ near −3.5 and a small ε₂.", "The remaining notes are on the crystal's structure and ground state.", "The Fe ions lie on a symmetry axis and, by a rough count from the net moment, may have their d level partly filled, and no run started from a Jahn–Teller distortion that alternates from ion to ion. So r²SCAN+U could have missed a gap that needs such a distortion, or an order of the orbitals or charges.", "The crystal comes out as a metal with its U, which suits insulators: a U favours moments, and an order of charges or orbitals that would open a gap can be missed."]}, "run_times": {"this_property": ["r²SCAN+U single point with independent-particle optics (22 atoms, 8×8×8 k-mesh, 117 empty bands, spin-polarised): 34 min on 16 vCPUs (Intel Xeon)."]}}